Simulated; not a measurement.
{"material": "amorphous Al₅₇Si₃₆Ca₇ oxide", "nominal_atomic_percent": {"Al": 21.55, "Ca": 2.65, "O": 62.19, "Si": 13.61}, "how_its_cells_were_made": "The learned potential PET-MAD-S 1.6 cooled 6 melts of about 102 atoms (starting temperature 3700 to 4100 K) at 82 to 91 K/ps, with its pressure corrected to DFT's, to 45% of their starting temperature, and then to 300 K in a few ps. VASP, in r²SCAN+rVV10 without spin, then relaxed each glass's atoms and volume at 0 K. Springs kept the hot anions from pairing. So fast a quench leaves more disorder than a real glass has, and the composition may really crystallise or unmix.", "cell": "Number 4 of 6. One cell's values scatter about the glass's.", "atoms_in_the_cell": {"Al": 22, "Ca": 3, "O": 64, "Si": 14}, "structure": {"method": "A learned potential's quench, last relaxed in r²SCAN+rVV10 by our DFT code.", "cubic_cell_side_angstrom": 10.812, "positions_angstrom": {"Al": [[1.57, 7.31, 8.91], [2.6, 1.09, 5.79], [0.25, 2.19, 6.47], [4.29, 3.79, 6.36], [6.65, 5.87, 6.34], [9.09, 6.47, 2.16], [2.89, 9.63, 3.56], [4.45, 1.73, 3.66], [10.79, 5.18, 8.54], [5.41, 8.14, 5.17], [0.4, 8.49, 4.17], [7.39, 8.62, 7.84], [6.08, 4.06, 8.87], [2.02, 3.09, 4.22], [9.28, 7.72, 9.91], [7.0, 3.1, 4.9], [8.87, 0.92, 2.37], [0.67, 5.89, 3.43], [1.67, 5.7, 5.9], [4.12, 6.44, 7.48], [3.85, 7.64, 10.29], [1.88, 9.17, 1.05]], "Ca": [[6.58, 3.23, 1.17], [8.3, 0.89, 8.5], [1.49, 0.33, 8.71]], "O": [[6.11, 9.64, 2.07], [10.19, 0.15, 1.67], [7.97, 0.22, 6.06], [10.27, 3.62, 7.28], [1.15, 5.96, 7.49], [10.29, 7.33, 3.05], [6.04, 1.59, 4.69], [1.77, 8.71, 7.81], [5.91, 9.79, 4.99], [3.09, 4.43, 0.58], [5.71, 10.81, 10.68], [1.83, 1.96, 7.2], [2.24, 5.74, 2.64], [3.95, 7.94, 6.41], [0.77, 3.15, 1.16], [1.39, 9.07, 2.75], [6.51, 10.15, 8.29], [1.15, 4.49, 4.69], [1.24, 10.39, 0.03], [3.5, 9.7, 1.71], [6.85, 4.86, 10.3], [8.93, 3.82, 0.56], [6.57, 7.69, 6.54], [9.11, 4.95, 8.96], [10.07, 9.49, 5.02], [7.9, 0.15, 3.54], [9.44, 2.52, 2.73], [4.41, 8.94, 9.3], [8.97, 6.41, 0.39], [3.3, 0.47, 4.09], [5.37, 2.84, 10.11], [4.39, 3.26, 8.01], [2.62, 2.35, 10.03], [2.0, 9.2, 5.09], [5.89, 6.38, 4.64], [3.57, 2.62, 5.25], [9.7, 9.15, 10.72], [7.41, 6.38, 2.55], [4.19, 0.72, 8.87], [10.3, 0.66, 6.92], [3.25, 3.25, 2.93], [8.27, 5.33, 6.49], [2.14, 7.89, 10.68], [10.1, 0.82, 9.77], [1.07, 1.79, 4.87], [9.0, 9.3, 7.51], [7.57, 1.1, 1.15], [3.22, 10.58, 6.75], [1.04, 6.93, 4.86], [5.91, 4.11, 5.84], [10.2, 5.0, 2.46], [5.62, 5.58, 7.85], [7.48, 3.19, 8.08], [4.79, 7.53, 0.95], [3.29, 6.58, 8.98], [5.23, 1.42, 2.11], [8.49, 2.87, 5.71], [4.91, 5.2, 2.36], [7.75, 7.61, 9.17], [6.85, 4.02, 3.41], [4.32, 8.37, 3.59], [3.39, 5.31, 6.26], [10.72, 6.94, 9.29], [0.99, 4.41, 9.71]], "Si": [[6.95, 0.15, 4.8], [10.41, 10.58, 0.14], [6.25, 5.54, 3.27], [4.09, 2.27, 9.3], [10.08, 3.54, 1.7], [6.17, 0.3, 1.36], [8.43, 5.07, 10.39], [8.62, 3.85, 7.04], [4.79, 8.71, 2.02], [3.36, 4.74, 2.14], [1.81, 3.6, 10.76], [9.43, 10.24, 6.26], [5.21, 10.3, 9.25], [2.71, 9.08, 6.56]]}}, "density": {"method": "The volume that VASP's r²SCAN+rVV10 gave after the learned potential's quench.", "known_error": "It was 4% from the measured density (root mean square) in 45 oxide glasses and dense films.", "g_per_cm3": 2.8}, "thermal_conductivity": {"method": "Calculated by the harmonic theory of Allen and Feldman, in r²SCAN+rVV10 without spin, by our plane-wave PAW DFT code. That relaxed the cell's atoms again at its volume, to 0.003 eV/Å, and found its force constants by perturbation theory, at 500 eV and Γ. They were interpolated to 4×4×4 wavevectors, with the long-ranged forces of the Born charges. A mode's diffusivity sums its couplings to the others by the heat flux, and we gave that sum's delta function a Gaussian's standard deviation of 1.4 meV, which is four spacings of the lower half of the modes. The modes have Bose–Einstein statistics, and the structure is frozen at every temperature. Anharmonicity, the long free paths of sound waves, any electrons' heat and a film's interfaces are left out.", "known_error": "It usually reads low, and it failed its check on films. For about 55 bulk oxide glasses at room temperature, it gave a median 0.8 of the measured value, and 0.65 to 1.1 for eight in ten. About a quarter of those were measured as diffusivities, which we multiplied by our own heat capacities. For 19 oxide and nitride films the median was 0.8 too, but that range was 0.5 to 1.6, and it predicted the changes between one laboratory's films no better than assuming none. In–Zn and In–Ga–Zn oxides read 0.45 to 0.75, and no oxide of Hf or Zr could be checked. Other temperatures are nearly unchecked, and the cold values can be much lower still, as Si₃N₄'s was at 100 K.", "at_300_k_w_per_m_k": 1.08, "along_x_y_and_z_at_300_k_w_per_m_k": [1.11, 1.03, 1.1], "by_temperature_w_per_m_k": {"100 K": 0.478, "150 K": 0.705, "200 K": 0.872, "250 K": 0.992, "300 K": 1.08, "400 K": 1.2, "500 K": 1.27, "600 K": 1.31}}, "dielectric_response": {"method": "Perturbation theory in r²SCAN+rVV10 by our DFT code, on a shifted 2×2×2 mesh, with the ions' part from the harmonic modes at Γ. One soft mode can dominate that part in a cell.", "known_error": "These weren't themselves checked against measurements. In 356 oxide cells both constants were a median 2% above those of a method in VASP, whose static constant erred by about 25% against measured oxides. That one was 1.6 to 1.8 times too high for five of nine films with much La or Zr, and only 0.4 to 0.6 of the four highest measured constants, those of Nb₂O₅, SrTa₂O₆, LaLuO₃ and a bismuth borate.", "electronic_dielectric_constant": 2.57, "static_dielectric_constant": 6.6, "mean_born_charges_e": {"Al": 2.72, "Ca": 2.36, "O": -1.74, "Si": 3.15}}, "run_times": ["r²SCAN+rVV10 relaxation, perturbation theory with a field and Allen–Feldman sums in our DFT code (103 atoms): 385 s on 16 vCPUs (AMD EPYC)."]}